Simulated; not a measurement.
{"formula": "ScAgAl", "space_group": "P-62m", "property": "plasma frequency and Fermi velocity", "method": {"name": "r²SCAN", "program": "The DFT code and BoltzTraP2 26.3.1", "known_error": "In our tests on 28 metals, its plasma frequencies missed the measured ones by 13% in the median and were mostly too high, most of all in the magnets Fe and FeSn, at 1.7 and 2.6 times the measured."}, "notes": ["BoltzTraP2 interpolated the bands from 280 irreducible k-points. The sums over the Fermi surface are at 300 K, without spin–orbit coupling. The plasma frequency is Drude's, unscreened. All electrons are taken to have one mean free path λ, which isn't calculated. Correlations that make electrons heavier are left out."], "caution": "Some of these results are doubtful; see the notes after them.", "structure": {"cell": {"a": 7.454, "c": 3.484}, "sites": [["Sc", "3f", 0.3942, 0, 0], ["Ag", "1a", 0, 0, 0], ["Ag", "2d", "1/3", "2/3", 0.5], ["Al", "3g", 0.7307, 0, 0.5]], "relaxed_in": "r²SCAN", "starting_structure": "a calculated one from the Open Quantum Materials Database"}, "values": {"plasma_frequency_eV": 2.93, "rms_fermi_velocity_1e5_m_per_s": 4.48, "resistivity_times_mean_free_path_1e-16_ohm_m2": 27.3, "lowest_plasma_frequency_eV": 1.24, "highest_plasma_frequency_eV": 4.76, "resistivity_times_mean_free_path_along_best_axis_1e-16_ohm_m2": 10.9, "resistivity_times_mean_free_path_along_worst_axis_1e-16_ohm_m2": 113}, "ground_state": {"method": "r²SCAN", "program": "dft", "energy_above_hull_meV_per_atom": 31, "magnetic_order": "none"}, "notes_on_the_results": {"notes": ["The plasma frequency is 1.24 eV in the ab plane and 4.76 along c, with a root mean square of 2.93. On their own k-mesh, these sums have 0.31 states per eV and atom at the Fermi level.", "The resistivity times λ is 113 × 10⁻¹⁶ Ω m² in the ab plane and 10.9 along c, with a harmonic mean of 27.3.", "Its free electrons move almost only along one direction. Such a metal often opens a gap by a Peierls distortion, which needs a larger cell or less symmetry than the relaxation allows.", "The remaining notes are on the crystal's structure and ground state.", "Another structure of this formula, one from Alexandria in space group P-6m2, lies 8 meV per atom below the crystal."]}, "run_times": {"this_property": ["r²SCAN single point with band energies, 2 runs (9 atoms, 297 k-points): 16 s (bands at 56 k-points) and 20 s (bands at 120 k-points) on 4 vCPUs (AMD EPYC).", "r²SCAN single point with band energies, 3 runs (9 atoms, 297 k-points): from 17 s (bands at 280 k-points) to 24 s (bands at 320 k-points) on 16 vCPUs (Intel Xeon), summing to 65 s.", "BoltzTraP2, band interpolation and Boltzmann transport, 3 runs (9 atoms): from 4 s (6 bands, 56 irreducible k-points) to 5 s (7 bands, 120 irreducible k-points) on 4 vCPUs (AMD EPYC), summing to 13 s.", "Together these used 21 vCPU-minutes."]}}